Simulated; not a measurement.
{"formula": "C13H16N2S", "space_group": "P-1", "property": "refractive index and optical absorption", "method": {"name": "r²SCAN+rVV10 by independent particles, moved to HSE06's gap, without excitons, local fields, phonons or spin–orbit coupling", "program": "dft", "known_error": "In our tests on three crystals of molecules or rare-gas atoms the refractive index was 6 to 9% too high, partly because their relaxed cells are denser than the measured ones."}, "notes": ["Local fields, which are strong in a molecule or a molecular ion, would lower the index most along its bonds, and can halve the birefringence.", "The onsets rest on HSE06's gap, which is too narrow in such crystals, and leave out excitons, which lower a real edge and so take back much of that error, or reverse it. In our two tests, that gap lay 0.3 and 0.4 eV above the measured edge of absorption.", "Coordinates of k are in the reciprocal axes of the conventional cell.", "The remaining notes are on the crystal's structure and ground state.", "In a crystal of molecules, the gap in r²SCAN+rVV10 was typically 35 to 45% narrower than by G₀W₀ in our tests."], "values": {"refractive_index_at_long_wavelengths": 1.75, "electronic_permittivity": 3.08, "refractive_index_at_589_nm": 1.8, "refractive_index_at_589_nm_by_polarisation": {"at 36° from c": 1.71, "at 36° from a": 1.74, "at 23° from b": 1.93}, "birefringence_at_long_wavelengths": 0.196, "birefringence_at_589_nm": 0.221, "abbe_number": 25, "onset_of_direct_absorption_at_1_per_μm_eV": 4.37, "onset_above_band_gap_eV": 0.07, "onset_of_direct_absorption_at_10_per_μm_eV": 4.43, "direct_absorption_at_589_nm_per_μm": 0, "efficiency_of_an_ideal_solar_cell_0.5_μm_thick_by_direct_absorption_percent": 0.0}, "structure": {"cell": {"a": 8.296, "b": 8.566, "c": 10.02, "alpha": 109.97, "beta": 102.89, "gamma": 107.19}, "sites": [["C", "2i", 0.0441, 0.4563, 0.2437], ["C", "2i", 0.0554, 0.4691, 0.8149], ["C", "2i", 0.1007, 0.1923, 0.8021], ["C", "2i", 0.127, 0.1578, 0.9291], ["C", "2i", 0.1889, 0.1448, 0.7021], ["C", "2i", 0.1972, 0.8255, 0.3144], ["C", "2i", 0.2316, 0.5639, 0.3597], ["C", "2i", 0.242, 0.0733, 0.9561], ["C", "2i", 0.2427, 0.577, 0.9305], ["C", "2i", 0.2333, 0.5828, 0.518], ["C", "2i", 0.3033, 0.0599, 0.7292], ["C", "2i", 0.3293, 0.0235, 0.8555], ["C", "2i", 0.3618, 0.4795, 0.3162], ["H", "2i", 0.0142, 0.6886, 0.79], ["H", "2i", 0.0567, 0.1964, 1.0053], ["H", "2i", 0.1432, 0.6459, 0.551], ["H", "2i", 0.1664, 0.1709, 0.6024], ["H", "2i", 0.1881, 0.4487, 0.5171], ["H", "2i", 0.2521, 0.5594, 0.0346], ["H", "2i", 0.2622, 0.0469, 0.056], ["H", "2i", 0.2793, 0.7205, 0.9593], ["H", "2i", 0.3423, 0.5368, 0.8892], ["H", "2i", 0.3193, 0.3435, 0.3109], ["H", "2i", 0.372, 0.0211, 0.6515], ["H", "2i", 0.365, 0.4691, 0.2053], ["H", "2i", 0.3698, 0.6665, 0.603], ["H", "2i", 0.418, 0.9558, 0.8742], ["H", "2i", 0.4279, 0.8282, 0.4328], ["H", "2i", 0.4983, 0.5633, 0.4009], ["N", "2i", 0.0179, 0.7206, 0.2282], ["N", "2i", 0.2964, 0.7454, 0.3634], ["S", "2i", 0.293, 0.0478, 0.3536]], "relaxed_in": "r²SCAN+rVV10", "starting_structure": "a measured one from the Crystallography Open Database"}, "ground_state": {"method": "r²SCAN+rVV10", "program": "dft", "energy_above_hull_meV_per_atom": 151, "magnetic_order": "none"}, "notes_on_the_results": {"notes": ["Every transition is moved up by 0.86 eV, which makes the least direct gap 4.37 eV, as in HSE06. The band gap in HSE06 is 4.30 eV, and without phonons nothing is absorbed between the two.", "The transition across r²SCAN+rVV10's least direct gap, at a point near k = (0, 0.2, −0.42), is weak: its Kane energy 2|p|²/m is 0.30 eV, as a mean over polarisations. The first transition at that point whose mean Kane energy is 1 eV or more lies 1.74 eV higher. But absorption is strong just above that gap, so the transition across the least direct gap doesn't describe the edge.", "Some polarisation reaches 1 per μm at 4.37 eV, and at 4.68 eV all of them do, a spread of 0.31 eV. The first polarisation lies at 32° from b and the last at 18° from c, 85° apart.", "Up to 11 eV, the mean ε₂, smoothed by 0.1 eV, has peaks of 2.0 at 5.0 eV, 6.7 at 6.4 eV and 2.2 at 6.9 eV.", "The remaining notes are on the crystal's structure and ground state.", "Its volume ends 7% smaller than in the measured structure from which it began. The calculation leaves out thermal and zero-point expansion."]}, "run_times": {"this_property": ["HSE06 single point with band energies (64 atoms, 12 k-points, bands at 5 k-points): 24 s on 32 vCPUs (AMD EPYC).", "r²SCAN+rVV10 single point with independent-particle optics (64 atoms, 36 k-points, 233 bands, k·p interpolation between the k-points): 47 s on 16 vCPUs (AMD EPYC).", "r²SCAN+rVV10 single point with independent-particle optics (64 atoms, 36 k-points, 1 k-point for the optics, 95 empty bands): 37 s on 16 vCPUs (AMD EPYC).", "Together these used 35 vCPU-minutes."]}}